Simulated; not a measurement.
{"formula": "Ag2CdGeSe4", "space_group": "I-42m", "property": "surface energy and band edges", "of": {"face": "(1 0 3)", "terminations": ["Se, with Ge at 0.42 Å beneath it as cut", "Ag, with Se at 0.55 Å beneath it as cut"]}, "method": {"name": "r²SCAN+rVV10 on a slab, with HSE06 for the band edges that are marked so", "program": "dft", "known_error": "In our tests on ten faces, ionisation energies were on average 0.4 eV off in HSE06 and 0.8 in r²SCAN, and up to 1.1 and 1.7 too low (MgO), and seven faces' affinities 0.3 and 0.4 eV off on average, and up to 0.9 and 1.2; the surface energy is untested."}, "notes": ["The cut breaks 6.4 Ag–Se (2.62 Å), 1.6 Cd–Se (2.67 Å) and 1.6 Ge–Se (2.38 Å) bonds per nm², for the two new faces together.", "The slab's two sides differ, so its energy and stress are their means, and any pair of numbers is in the order of the terminations.", "The slab is bare and stoichiometric. A learned potential (PET-OMat) chose its cut and starting positions, from which r²SCAN+rVV10 relaxed it, with its middle held. A reconstruction may have been missed.", "The remaining notes are on the crystal's structure and ground state.", "r²SCAN+rVV10 puts Cu's and Ag's filled d levels too high, so such a compound's gap is typically 0.6 to 1.1 eV too narrow, and can close."], "caution": "Some of these results are doubtful; see the notes after them.", "structure": {"cell": {"a": 5.856, "c": 12.126}, "sites": [["Ag", "4d", 0, 0.5, 0.25], ["Cd", "2a", 0, 0, 0], ["Ge", "2b", 0, 0, 0.5], ["Se", "8i", 0.2286, 0.2286, 0.3812]], "relaxed_in": "r²SCAN+rVV10", "starting_structure": "a calculated one, made by putting other elements into a structure from the Materials Project or the Crystallography Open Database and relaxing it with the learned potential PET-OMat", "slab": {"atoms": 48, "thickness_A": 20.0, "surface_cell": {"a": 5.86, "b": 11.07, "gamma": 105.3}}}, "values": {"mean_surface_energy_J_per_m2": 0.45, "ionisation_energy_eV": [5.5, 5.43], "electron_affinity_eV": [5.22, 5.15], "ionisation_energy_hse06_eV": [5.83, 5.78], "electron_affinity_hse06_eV": [4.96, 4.9], "mean_tensile_surface_stress_averaged_over_directions_N_per_m": 0.4, "outer_atoms_move_out_from_slab_middle_A": [{"Se": -0.25}, {"Ag": -1.06}]}, "ground_state": {"method": "r²SCAN+rVV10", "program": "dft", "energy_above_hull_meV_per_atom": 21, "magnetic_order": "none"}, "notes_on_the_results": {"notes": ["Relaxing moves Ag atoms by up to 1.2 Å, so the values are of a face that has rearranged, and may no longer end as it was cut."]}, "run_times": {"this_property": ["The learned potential PET-OMat, first guess at the structure, which DFT may not use (8 atoms): 14 s on 4 vCPUs (AMD EPYC).", "The learned potential PET-OMat, screening and relaxations of candidate slabs, 3 runs (at most 128 atoms): from 89 s (1 face) to 5.5 min (13 faces) on 16 vCPUs (Intel Xeon), summing to 9.0 min.", "r²SCAN+rVV10 relaxation in a fixed cell, 7 runs (cell with vacuum): from 35 s (24 atoms, 16 k-points, 4 steps) to 2.5 min (48 atoms, 6 k-points, 8 steps) on 16 vCPUs (AMD EPYC), summing to 12 min.", "r²SCAN+rVV10 single point, 17 runs: from 19 s (32 atoms, 6 k-points, cell with vacuum) to 8.8 min (96 atoms, 25 k-points, cell with vacuum) on 16 vCPUs (AMD EPYC), summing to 35 min.", "r²SCAN+rVV10 single point, 4 runs: from 32 s (8 atoms, 150 k-points) to 92 s (16 atoms, 105 k-points) on 4 vCPUs (AMD EPYC), summing to 3.6 min.", "r²SCAN+rVV10 single point with band energies, 3 runs (cell with vacuum): from 64 s (32 atoms, 25 k-points, bands at 28 k-points) to 4.3 min (64 atoms, 12 k-points, bands at 17 k-points) on 16 vCPUs (AMD EPYC), summing to 8.1 min.", "r²SCAN+rVV10 single point with band energies, 2 runs (8 atoms, bands at 1 k-point): 17 s (75 k-points) and 21 s (5×5×5 k-mesh) on 4 vCPUs (AMD EPYC).", "HSE06 single point with band energies, 2 runs (8 atoms, 75 k-points): 48 s (bands at 3 k-points) and 49 s (bands at 2 k-points) on 16 vCPUs (AMD EPYC).", "HSE06 single point, 3 runs: from 39 s (8 atoms, 75 k-points) to 26 min (32 atoms, 6 k-points, cell with vacuum) on 16 vCPUs (AMD EPYC), summing to 34 min.", "Together these used 27 vCPU-hours.", "These runs were for 5 cuts of its faces together."]}}